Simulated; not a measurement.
{"formula": "Fe2(TeO3)3", "space_group": "Pnma", "property": "band gap and magnetic moments under pressure", "method": {"name": "r²SCAN+U (U = 2.5 eV on Fe), from cells of slightly less and more volume with the shape and atoms relaxed, at 0 K", "program": "dft", "known_error": "In our tests of r²SCAN on nine mostly stiff crystals without moments, the gap's dE/d ln V was on average 1.0 eV from the measured one and its dE/dP 7 meV per GPa, though a soft crystal's error per GPa can be many times that, and those tests say nothing of a magnet's slopes."}, "notes": ["The slopes leave out spin–orbit coupling, which can change them.", "The remaining notes are on the crystal's structure and ground state.", "In our tests on oxides, the gap in r²SCAN with a U missed measured ones by 0.5 eV on average, and was about as often too wide as too narrow.", "r²SCAN+U can choose the wrong magnetic order, or give one to a crystal that really has none."], "caution": "Some of these results are doubtful; see the notes after them.", "values": {"gap_slope_with_pressure_meV_per_GPa": 1.5, "gap_slope_with_log_volume_eV": -0.07, "least_direct_gap_slope_with_log_volume_eV": 0.06, "log_moment_slope_with_log_volume": 0.0, "hydrostatic_bulk_modulus_GPa": 44.8}, "structure": {"cell": {"a": 9.577, "b": 7.555, "c": 11.127}, "sites": [["Fe", "8d", 0.2261, 0.0556, 0.0579], ["Te", "4c", 0.0375, 0.25, 0.4893], ["Te", "4c", 0.0348, 0.25, 0.8372], ["Te", "4c", 0.3891, 0.25, 0.3209], ["O", "4c", 0.08, 0.25, 0.0069], ["O", "4c", 0.2587, 0.25, 0.1888], ["O", "4c", 0.3488, 0.25, 0.9622], ["O", "8d", 0.0933, 0.5647, 0.1568], ["O", "8d", 0.0972, 0.0661, 0.5934], ["O", "8d", 0.1983, 0.5645, 0.9031]], "relaxed_in": "r²SCAN+U (U = 2.5 eV on Fe)", "starting_structure": "a calculated one from the Materials Project"}, "ground_state": {"method": "r²SCAN+U", "program": "dft", "energy_above_hull_meV_per_atom": 5, "band_gap_eV": 2.32, "band_gap_with_spin_orbit_eV": 2.31, "magnetic_order": "antiferromagnetic"}, "notes_on_the_results": {"notes": ["With 2% less and more volume (steps of 0.02 in ln V), and the shape and atoms relaxed, in the same magnetic order, the pressure changes by +0.96 and −0.83 GPa, which is a bulk modulus of 44.8 GPa. Each 1% of volume changes a by 0.41%, b by 0.22% and c by 0.37%.", "The r²SCAN+U gap changes by +2 meV when squeezed and by 0 meV when stretched, so dE/d ln V is −0.07 eV and dE/dP is 1.5 meV per GPa. The two sides differ, so that slope is rough.", "The least direct gap changes by −1 meV when squeezed and by +1 meV when stretched, so its dE/d ln V is 0.06 eV and its dE/dP is −1.3 meV per GPa.", "The integral of the spin density's size, which is 0.71 μB per atom, changes by 0.00% when squeezed and by 0.00% when stretched, so d ln m/d ln V is 0.00.", "A slope of under 1 eV in the volume is within the method's error, so even its sign is unsure."]}, "run_times": {"this_property": ["r²SCAN+U relaxation in a fixed cell, 6 runs (56 atoms, 54 k-points, spin-polarised): from 2.1 min (4 steps) to 9.7 min (6 steps) on 16 vCPUs, summing to 27 min.", "r²SCAN+U single point with band energies, 3 runs (56 atoms, 54 k-points, bands at 21 k-points, spin-polarised): 70 to 81 s each on 16 vCPUs (AMD EPYC), summing to 3.8 min.", "Together these used 8.1 vCPU-hours."]}}